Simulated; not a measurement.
{"formula": "Li2InSbS4", "space_group": "P2/m", "property": "spin–orbit splittings at the band edges", "method": {"name": "r²SCAN with spin–orbit coupling", "program": "dft", "known_error": "In our tests on 11 semiconductors with no atom heavier than tellurium, r²SCAN's split-off energies were typically 5% under the measured ones (in Carrier and Wei, arXiv:cond-mat/0403409), while its gaps are usually too narrow, and its spin splittings have had only one test against measurement (Sakano et al., arXiv:1205.3005)."}, "notes": ["The bands, and so the gap, were made self-consistent with spin–orbit coupling, with no atom moved.", "The crystal has an inversion, which with time reversal keeps every level twofold, so no band's spins are split.", "Coordinates of k are in the reciprocal axes of the conventional cell."], "caution": "The crystal's structure or ground state is in some doubt; see the notes after the results.", "values": {"r²SCAN_gap_without_the_coupling_eV": 0.88, "r²SCAN_gap_with_the_coupling_eV": 0.88, "valence_top_at": "near k = (0.5, 0.15, 0)", "conduction_bottom_at": "zone-boundary point k = (0.5, 0.5, −0.5)", "valence_spin_splitting_meV": 0, "valence_spin_splitting_coefficient_α_eV_Å": 0, "conduction_spin_splitting_meV": 0, "conduction_spin_splitting_coefficient_α_eV_Å": 0}, "structure": {"cell": {"a": 6.598, "b": 3.816, "c": 6.607, "beta": 109.35}, "sites": [["Li", "1a", 0, 0, 0], ["Li", "1e", 0.5, 0.5, 0], ["In", "1f", 0, 0.5, 0.5], ["Sb", "1g", 0.5, 0, 0.5], ["S", "2m", 0.2379, 0, 0.7452], ["S", "2n", 0.2407, 0.5, 0.2462]], "relaxed_in": "r²SCAN", "starting_structure": "a calculated one from the Alexandria database"}, "ground_state": {"method": "r²SCAN", "program": "dft", "energy_above_hull_meV_per_atom": 60, "magnetic_order": "none"}, "notes_on_the_results": {"notes": ["Without the coupling, neither edge is a threefold level that lies clear of the other bands, so no split-off energy is given.", "The remaining notes are on the crystal's structure and ground state.", "Without spin–orbit coupling, a narrow gap in r²SCAN of a compound of Sb, Te, Hg or Tl can be too wide as well as too narrow."]}, "run_times": {"this_property": ["r²SCAN+SOC single point with band energies (8 atoms, 54 k-points, with a search for the band edges over many further k-points): 7 s on 16 vCPUs (Intel Xeon)."]}}